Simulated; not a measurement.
{"formula": "IrPd2In3", "space_group": "Cmmm", "property": "Bader charges", "method": {"name": "r²SCAN, with Bader's analysis of the density", "program": "our DFT code", "known_error": "In our tests on over 100 crystals, our DFT code's and VASP's mean charges of an element differed by 0.01 e in the median, and by about 0.3 e at most, in perchlorates, where our DFT code's match a calculation with all the electrons."}, "notes": ["Sites are numbered by element in the order of the structure's list, and are given only where an element's atoms differ by 0.05 e or more.", "A Bader charge is not an oxidation state: in a salt it's usually smaller, and in an alloy it also counts how the atoms share the space.", "Our own script averages the atoms' charges, and gives any maximum of the density on a bond between two like atoms of a non-metal or metalloid to those atoms.", "Electrons between the atoms, as in an electride, count as an atom's unless the density has a maximum there.", "The values leave out spin–orbit coupling."], "values": {"mean_charges_e": {"Ir": -1.04, "Pd": -0.57, "In": 0.73}, "charges_of_unlike_sites_e": {"Pd1": -0.52, "Pd2": -0.62, "Pd3": -0.57}, "mean_basin_volumes_Å3": {"Ir": 20.9, "Pd": 18.2, "In": 15.4}}, "structure": {"cell": {"a": 4.544, "b": 13.665, "c": 6.66}, "sites": [["Ir", "4i", 0, 0.3336, 0], ["Pd", "2a", 0, 0, 0], ["Pd", "2d", 0, 0, 0.5], ["Pd", "4j", 0, 0.3364, 0.5], ["In", "4l", 0, 0.5, 0.2457], ["In", "8n", 0, 0.1679, 0.2477]], "relaxed_in": "r²SCAN", "starting_structure": "a calculated one from the Alexandria database"}, "ground_state": {"method": "r²SCAN", "program": "our DFT code", "energy_above_hull_meV_per_atom": 58, "magnetic_order": "none"}, "run_times": {"this_property": ["Our DFT code, r²SCAN single point with Bader charges (12 atoms, 432 k-points): 14 s on 16 vCPUs (AMD EPYC)."]}}